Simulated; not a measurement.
{"material": "amorphous Si₃₃Ge₁₇S₅₀", "nominal_atomic_percent": {"Ge": 17.0, "S": 50.0, "Si": 33.0}, "how_its_cells_were_made": "A learned potential (a NEP) cooled 6 melts of about 100 atoms (starting temperature 1200 K) at 0.7 K/ps, under 0.3 GPa, and another, PET-MAD, annealed them. VASP, in r²SCAN+rVV10 without spin, then relaxed each glass's atoms and volume at 0 K. The melts were cooled under a load, which was chosen to bring six trial glasses near their measured densities. So fast a quench leaves more disorder than a real glass has, and the composition may really crystallise or unmix.", "cell": "Number 2 of 6. One cell's values scatter about the glass's.", "atoms_in_the_cell": {"Ge": 17, "S": 50, "Si": 33}, "structure": {"method": "A learned potential's quench, last relaxed in r²SCAN+rVV10 by our DFT code.", "cubic_cell_side_angstrom": 13.742, "positions_angstrom": {"Ge": [[2.37, 4.51, 1.96], [11.49, 1.83, 3.19], [4.85, 4.45, 0.98], [5.99, 3.07, 2.78], [8.03, 0.02, 10.86], [11.76, 4.18, 4.0], [3.39, 11.42, 3.22], [0.81, 11.07, 3.14], [12.58, 6.32, 1.32], [7.98, 2.85, 9.61], [13.18, 8.99, 1.94], [5.05, 1.83, 4.75], [3.93, 0.1, 3.38], [0.64, 0.46, 1.57], [9.99, 1.43, 10.2], [1.77, 1.06, 3.58], [11.8, 13.61, 4.7]], "S": [[11.24, 6.19, 13.18], [1.02, 0.83, 7.24], [8.02, 10.38, 6.14], [4.58, 11.84, 11.27], [9.67, 12.19, 0.16], [1.65, 7.05, 9.97], [11.68, 10.86, 7.33], [12.26, 9.97, 0.09], [12.14, 5.57, 9.78], [6.86, 7.28, 7.2], [0.58, 11.04, 5.37], [8.49, 6.1, 10.23], [5.28, 5.72, 9.84], [10.44, 4.13, 5.95], [3.09, 6.61, 6.68], [2.43, 9.81, 8.05], [9.51, 7.72, 4.97], [7.03, 3.93, 6.37], [4.16, 10.74, 5.23], [3.48, 3.3, 5.54], [11.16, 0.61, 8.17], [6.98, 8.88, 3.0], [4.45, 1.2, 9.71], [7.36, 12.87, 8.78], [2.21, 0.71, 11.98], [5.45, 0.93, 13.26], [13.5, 7.55, 7.34], [5.54, 5.24, 3.05], [6.56, 9.0, 10.22], [7.48, 9.83, 13.23], [7.95, 0.02, 2.69], [8.37, 3.3, 3.1], [0.6, 6.91, 4.16], [3.53, 7.96, 3.25], [10.22, 11.34, 10.19], [0.05, 3.43, 5.2], [0.57, 4.6, 12.51], [8.49, 1.07, 5.96], [1.01, 7.71, 0.72], [9.92, 8.07, 8.41], [12.52, 9.02, 10.4], [4.0, 8.66, 12.58], [9.98, 10.79, 3.29], [9.52, 1.88, 0.01], [12.37, 13.25, 12.75], [13.58, 2.41, 10.06], [7.16, 3.32, 11.79], [1.75, 11.22, 13.34], [6.56, 6.52, 13.05], [13.51, 12.62, 9.71]], "Si": [[6.46, 1.04, 8.92], [8.6, 8.44, 6.77], [2.19, 13.3, 0.04], [11.05, 9.73, 9.02], [8.71, 3.11, 5.38], [11.59, 12.3, 8.88], [11.77, 2.64, 11.27], [2.32, 9.96, 5.93], [12.28, 4.91, 11.82], [12.82, 12.73, 2.61], [6.12, 8.47, 12.27], [6.56, 1.8, 6.63], [11.62, 1.47, 13.28], [1.98, 3.34, 4.0], [8.59, 9.5, 4.25], [6.91, 10.39, 1.49], [4.36, 13.57, 1.01], [4.8, 11.3, 1.26], [4.26, 0.21, 11.6], [6.83, 5.3, 11.29], [0.24, 4.3, 0.88], [12.89, 2.25, 1.29], [13.33, 7.29, 9.45], [1.82, 7.76, 7.97], [9.39, 1.56, 2.14], [1.93, 6.78, 2.46], [2.36, 7.8, 5.04], [3.82, 10.76, 12.98], [6.84, 7.09, 9.31], [8.67, 11.87, 1.97], [13.31, 0.77, 8.79], [11.75, 11.96, 0.63], [0.1, 1.12, 5.3]]}}, "density": {"method": "The volume that VASP's r²SCAN+rVV10 gave after the learned potential's quench.", "known_error": "It was about 4% under the measured density in 32 chalcogenide glasses and films.", "g_per_cm3": 2.41}, "thermal_conductivity": {"method": "Calculated by the harmonic theory of Allen and Feldman, in r²SCAN+rVV10 without spin, by our plane-wave PAW DFT code. That relaxed the cell's atoms again at its volume, to 0.003 eV/Å, and found its force constants by perturbation theory, at 300 eV and Γ. They were interpolated to 4×4×4 wavevectors. The long-ranged forces of the Born charges are left out in this cell, where the filled and empty levels at that k-point, which may be a defect's, lie within 0.5 eV, and the levels there are smeared by 0.05 eV. A mode's diffusivity sums its couplings to the others by the heat flux, and we gave that sum's delta function a Gaussian's standard deviation of 0.74 meV, which is four spacings of the lower half of the modes. The modes have Bose–Einstein statistics, and the structure is frozen at every temperature. Anharmonicity, the long free paths of sound waves, any electrons' heat and a film's interfaces are left out.", "known_error": "It usually reads low, and it failed its check on changes. For about 35 chalcogenide glasses and films at room temperature, it gave a median of about 0.75 of the measured value, and 0.6 to 1.15 for eight in ten. Most bulk selenides read about 0.7, as did Ge₂Sb₂Te₅, the best-measured film, while one laboratory's films and two Te-rich glasses mostly read high. It followed the changes among bulk Ge–Ga–Se glasses, but among like tellurides it did worse than assuming none. Other temperatures are unchecked, and many such glasses soften or crystallise below 600 K.", "at_300_k_w_per_m_k": 0.235, "along_x_y_and_z_at_300_k_w_per_m_k": [0.192, 0.244, 0.267], "by_temperature_w_per_m_k": {"100 K": 0.181, "150 K": 0.207, "200 K": 0.221, "250 K": 0.229, "300 K": 0.235, "400 K": 0.24, "500 K": 0.243, "600 K": 0.245}}, "run_times": ["r²SCAN+rVV10 relaxation, perturbation theory and Allen–Feldman sums in our DFT code (100 atoms): 373 s on 16 vCPUs (AMD EPYC)."]}